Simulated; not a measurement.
{"material": "amorphous Al₂O₃", "defect": "Au in place of Al", "method": "These results are calculated by density functional theory, in the hybrid HSE06 unless a key names another functional. The film is modelled by 6 periodic cells, with no surface, which were chosen from 8 for a low energy and a wide gap. First the learned potential PET-MAD-S 1.6 quenched them from the melt at about 60 K/ps, with springs to keep hot anions from pairing. r²SCAN then aged each by keeping whichever of over 100 local disturbances lowered it, and r²SCAN+rVV10 relaxed it to zero stress. Plain r²SCAN then relaxed its atoms once more. Each site is a random Al atom of a cell. The film only relaxes about the defect, and isn't melted or annealed with it, so an impurity that was there during growth may be bonded otherwise. Our plane-wave PAW DFT code relaxed each charge at fixed volume and spin, first in r²SCAN (500 eV) from distorted starts and from the neighbouring charges' structures, and then in HSE06 (450 eV) from the best of those, at the k-point (¼, ¼, ¼), with Γ too for the band edges. Spin–orbit coupling and zero-point motion are left out. Charged cells have Kumagai and Oba's correction, and vertical levels that of Gake et al., both in our own code, with the film's dielectric constants from perturbation theory in r²SCAN, at Γ in one to three of its cells.", "known_error": "In our tests, mostly on vacancies, H and main-group guests in oxides and nitrides, a site's thermodynamic level in HSE06 moved by 0.05 eV in VASP at the same structures (root mean square), by 0.2 in a cell four times as large, and by 0.2 with 60% more starts, which moved a mean of six sites by 0.1. Most hardly moved, and a few by 1 eV or more. Those starts moved HSE06's vertical levels by 0.4 eV, and formation energies in both HSE06 and r²SCAN by 0.2, apart from two sites in Si₃N₄. Where we compared them, HSE06's gaps of such cells lay from about 1.5 eV under measured ones (SiO₂ and AlN) to about 1 over (Nb₂O₅), so whether a level near an edge is in a real film's gap isn't settled.", "check_against_measurements": "In HSE06, eleven vertical levels in amorphous oxides were 0.9 eV from measured absorption, photoemission and detrapping energies (root mean square), which misses our bar of 0.6, though an absorption also has the attraction that these leave out. The error in a change was 1.2 eV, against 2.1 for predicting none. HSE06's thermodynamic levels in two silicate glasses failed against redox potentials in melts: under 80% of pairs were in order, and changes were worse than predicting none. A melt compensates each charge and these cells don't, and the errors follow the defect's charge, by about 1 eV for each unit.", "definitions": "A level is the Fermi level at which two relaxed charges are equal in energy, whatever barrier lies between them. A vertical level keeps the atoms of its first charge, and has no attraction between electron and hole. Each method's edges are its own highest filled and lowest empty levels of the same cell with nothing added. They can be tail states, and they and the film's own traps can lie on the miscoordinated atoms that a fast quench leaves. U is the level at which a charge gains an electron less that at which it loses one. It is given only at sites where every carrier is on or beside the defect, and the spin on the Au changes in both steps with no bond between anions made or broken, so its mean needn't be the difference of the mean levels. A carrier counts as spread if under about half of it lies in a sphere of 15 atoms' volume. So small a cell can't hold a shallow, hydrogen-like state. A state with no unpaired electron is spin-restricted. Each method has its own state of each charge, which is the lowest that it found, except that one with a spread carrier has to be 0.7 eV lower to count, and one with a carrier trapped elsewhere 0.5 eV. Charges that weren't tried can be lower, as the film itself can trap further carriers. A bond is any contact within 0.45 Å of the covalent radii's sum that no third atom bridges at over 80°. Formation energies have the Fermi level at the method's own valence edge, and exchange atoms with fcc Au and fcc Al. They leave out what the glass itself gained, where undoing the defect shows a gain. If the Au held all the change, its formal valence would be the charge plus 3. An atom's spin or share is that in its Voronoi cell.", "charges_tried": ["+1", "0", "−1", "−2"], "site": "2 of 6", "place_angstrom": [8.57, 10.39, 1.24], "bonds_of_the_Al_that_was_there_in_r2scan": "O at 1.73, O at 1.73, O at 1.75, O at 1.83 Å", "the_host_cells_atoms_by_number_of_bonds_in_r2scan": {"Al": {"4": 15, "5": 23, "6": 6}, "O": {"3": 53, "4": 13}}, "structure_before_relaxing_made_from_the_r2scan_host": {"lattice_angstrom": [[10.613, 0.201, -0.081], [0.205, 10.437, 0.081], [-0.082, 0.079, 10.507]], "positions_angstrom": {"Al1": [0.09, 1.56, 0.84], "Al2": [10.36, 4.73, 2.03], "Al3": [6.08, 9.12, 5.41], "Al4": [9.08, 7.19, 0.72], "Al5": [10.92, 10.19, 6.19], "Al6": [1.1, 4.56, 4.69], "Al7": [6.62, 8.23, 0.24], "Al8": [9.06, 8.56, 5.36], "Al9": [1.17, 6.33, 0.69], "Al10": [4.14, 3.89, 6.07], "Al11": [7.08, 5.2, 1.77], "Al12": [8.58, 2.74, 2.85], "Al13": [2.58, 0.48, 10.49], "Al14": [9.51, 4.34, 10.03], "Al15": [2.22, 7.5, 3.26], "Al16": [2.23, 0.08, 2.8], "Al17": [2.49, 2.92, 2.47], "Al18": [5.13, 1.25, 6.06], "Al19": [7.21, 7.86, 8.08], "Al20": [0.53, 5.56, 7.91], "Al21": [8.42, 10.6, 7.16], "Al22": [1.73, 3.21, 9.79], "Al23": [7.7, 0.56, 4.2], "Al24": [4.94, 3.39, 0.65], "Al25": [4.23, 6.46, 1.15], "Al26": [4.42, 6.78, 4.52], "Al27": [3.4, 0.84, 7.99], "Al28": [3.11, 9.39, 5.75], "Al29": [7.22, 7.48, 3.51], "Al30": [3.38, 5.25, 9.05], "Al31": [4.31, 8.61, 8.99], "Al32": [5.32, 0.55, 1.58], "Al33": [9.28, 2.84, 5.79], "Al34": [1.35, 7.0, 5.89], "Al35": [0.6, 8.96, 0.97], "Al36": [8.89, 1.88, 8.99], "Al37": [0.77, 8.59, 8.83], "Al38": [8.07, 4.79, 7.88], "Al39": [5.87, 0.5, 9.29], "Al40": [1.98, 2.05, 5.36], "Al41": [5.67, 2.74, 3.42], "Al42": [5.21, 6.2, 7.2], "Al43": [8.29, 5.3, 4.63], "O44": [8.32, 8.74, 7.01], "O45": [2.55, 9.13, 3.89], "O46": [5.61, 7.96, 4.1], "O47": [4.9, 7.86, 0.37], "O48": [7.68, 9.16, 4.2], "O49": [2.32, 1.61, 3.64], "O50": [1.3, 4.11, 2.92], "O51": [4.42, 4.56, 7.69], "O52": [2.65, 3.84, 5.13], "O53": [8.09, 3.51, 9.12], "O54": [4.93, 5.49, 5.53], "O55": [3.56, 0.18, 1.6], "O56": [6.92, 5.65, 3.52], "O57": [7.93, 7.68, 9.81], "O58": [6.89, 6.04, 7.9], "O59": [4.64, 10.19, 5.4], "O60": [0.76, 0.08, 1.77], "O61": [8.58, 7.0, 4.72], "O62": [9.1, 1.82, 7.19], "O63": [3.36, 1.94, 6.51], "O64": [9.35, 4.43, 3.54], "O65": [6.83, 9.94, 0.89], "O66": [7.57, 0.63, 8.7], "O67": [8.4, 4.39, 6.17], "O68": [5.33, 2.82, 5.15], "O69": [6.1, 9.01, 8.99], "O70": [10.71, 7.76, 10.08], "O71": [4.14, 6.87, 8.51], "O72": [3.13, 7.54, 5.64], "O73": [3.75, 6.57, 2.88], "O74": [10.49, 2.8, 9.6], "O75": [10.85, 8.54, 5.49], "O76": [1.85, 2.16, 0.93], "O77": [9.48, 8.92, 1.32], "O78": [8.15, 2.31, 4.53], "O79": [1.4, 6.33, 4.22], "O80": [1.78, 4.55, 8.55], "O81": [2.77, 6.14, 10.64], "O82": [0.5, 5.4, 6.19], "O83": [0.35, 2.83, 5.37], "O84": [1.73, 7.82, 1.67], "O85": [5.88, 7.9, 6.69], "O86": [1.59, 0.27, 5.76], "O87": [7.36, 7.29, 1.71], "O88": [10.36, 6.49, 1.81], "O89": [0.6, 4.6, 0.35], "O90": [8.48, 0.91, 2.59], "O91": [5.16, 1.19, 7.84], "O92": [9.6, 5.42, 8.55], "O93": [9.32, 0.88, 0.03], "O94": [9.36, 10.47, 5.44], "O95": [4.26, 3.12, 2.33], "O96": [1.21, 7.22, 7.77], "O97": [6.96, 3.41, 2.33], "O98": [9.81, 3.02, 1.61], "O99": [6.74, 0.37, 5.86], "O100": [2.28, 1.61, 9.1], "O101": [5.49, 5.13, 0.93], "O102": [5.94, 1.0, 3.18], "O103": [5.6, 1.76, 0.26], "O104": [8.56, 5.19, 0.74], "O105": [3.3, 9.5, 7.62], "O106": [3.5, 3.78, 10.14], "O107": [4.25, 10.33, 9.73], "O108": [1.6, 9.6, 10.1], "O109": [10.49, 9.99, 7.86], "Au110": [8.57, 10.39, 1.24]}}, "gap_in_hse06_ev": 5.55, "gap_in_r2scan_ev": 4.45, "levels": [{"charges": "+1/0", "above_valence_edge_in_hse06_ev": 0.71, "below_conduction_edge_in_hse06_ev": 4.85, "above_valence_edge_in_r2scan_ev": -0.03, "notes_on_hse06": ["Here a carrier lies mainly on the film's atoms beyond the defect's first neighbours at charge +1, in a trap that the film has anyway or that the defect made."]}, {"charges": "0/−1", "above_valence_edge_in_hse06_ev": 3.17, "below_conduction_edge_in_hse06_ev": 2.39, "above_valence_edge_in_r2scan_ev": 2.38}, {"charges": "−1/−2", "above_valence_edge_in_hse06_ev": 3.38, "below_conduction_edge_in_hse06_ev": 2.18, "above_valence_edge_in_r2scan_ev": 2.6}], "vertical_levels": [{"from_charge": "0", "to_charge": "−1", "above_valence_edge_in_hse06_ev": 4.82, "below_conduction_edge_in_hse06_ev": 0.74}, {"from_charge": "−1", "to_charge": "0", "above_valence_edge_in_hse06_ev": 1.65, "below_conduction_edge_in_hse06_ev": 3.9}, {"from_charge": "−1", "to_charge": "−2", "above_valence_edge_in_hse06_ev": 5.71, "below_conduction_edge_in_hse06_ev": -0.16, "notes_on_hse06": ["Here it lies within the conduction band."]}, {"from_charge": "−2", "to_charge": "−1", "above_valence_edge_in_hse06_ev": 1.2, "below_conduction_edge_in_hse06_ev": 4.35}], "u_by_charge_in_hse06_ev": {"−1": 0.21}, "states_in_hse06": [{"charge": "+1", "unpaired_electrons": 1, "carriers": "some trapped elsewhere in the film", "lowest_of_the_charges_tried_at_fermi_levels": "below 0.71 eV", "formation_energy_in_r2scan_ev": 9.06, "correction_included_in_hse06_ev": 0.42, "bonds_of_the_added_Au": "O at 1.92, O at 1.95, O at 2.01, O at 2.04 Å", "atoms_with_most_spin": [{"atom": "O106", "spin": 0.67, "from_the_added_atom_angstrom": 6.8, "bonds": "Al at 1.81, Al at 1.87, Al at 2.19 Å"}, {"atom": "O81", "spin": 0.27, "from_the_added_atom_angstrom": 6.0, "bonds": "Al at 1.77, Al at 1.84, Al at 1.92 Å"}], "other_minima": [{"uncorrected_energy_over_this_in_hse06_ev": 0.53, "unpaired_electrons": 1}, {"uncorrected_energy_over_this_in_hse06_ev": 0.84, "unpaired_electrons": 1, "carriers": "on or beside the defect"}], "unpaired_electrons_tried_in_either_method": [1, 3], "starts": {"HSE06": 4, "r²SCAN": 33}, "largest_force_ev_per_angstrom": 0.043, "relaxed_positions_of_atoms_that_moved_over_0.15_angstrom": {"Al1": [-0.51, 1.07, 1.55], "Al4": [9.03, 7.1, 0.84], "Al13": [2.54, 0.65, 10.56], "Al19": [7.11, 7.91, 7.96], "Al22": [1.49, 3.18, 9.82], "Al24": [5.03, 3.43, 0.79], "Al35": [0.83, 8.82, 0.92], "Al36": [8.98, 2.06, 8.89], "Al37": [1.03, 8.64, 8.74], "Al39": [5.76, 0.47, 9.45], "O57": [8.01, 7.91, 9.85], "O60": [0.78, -0.11, 1.9], "O62": [8.94, 1.84, 7.14], "O65": [6.49, 9.96, 0.7], "O70": [11.05, 7.71, 9.97], "O74": [10.42, 3.04, 9.25], "O77": [9.67, 8.81, 1.16], "O81": [2.85, 5.86, 10.73], "O84": [1.89, 7.64, 1.65], "O90": [8.83, 1.05, 2.66], "O92": [9.55, 5.56, 8.58], "O93": [9.5, 0.96, -0.16], "Au110": [8.86, 9.7, -0.38]}}, {"charge": "0", "unpaired_electrons": 0, "carriers": "on or beside the defect", "lowest_of_the_charges_tried_at_fermi_levels": "above 0.71 eV and below 3.17 eV", "formation_energy_in_r2scan_ev": 9.03, "bonds_of_the_added_Au": "O at 1.93, O at 1.95, O at 2.00, O at 2.04 Å", "unpaired_electrons_tried_in_either_method": [0, 2], "starts": {"HSE06": 1, "r²SCAN": 22}, "largest_force_ev_per_angstrom": 0.024, "relaxed_positions_of_atoms_that_moved_over_0.15_angstrom": {"Al1": [-0.3, 1.25, 1.48], "Al12": [8.57, 2.89, 2.83], "Al19": [7.11, 7.94, 7.94], "Al22": [1.58, 3.2, 9.78], "Al23": [7.87, 0.61, 4.0], "Al35": [0.74, 8.85, 0.99], "Al36": [9.04, 2.09, 8.88], "Al39": [5.77, 0.49, 9.44], "O57": [8.01, 7.98, 9.83], "O60": [0.78, -0.12, 1.94], "O65": [6.49, 9.99, 0.69], "O70": [10.86, 7.72, 10.03], "O74": [10.46, 3.09, 9.24], "O76": [1.64, 2.04, 0.97], "O77": [9.59, 8.86, 1.23], "O84": [1.8, 7.69, 1.71], "O90": [8.99, 1.15, 2.63], "O92": [9.55, 5.57, 8.58], "O93": [9.55, 1.01, -0.16], "O98": [9.68, 3.18, 1.41], "O102": [6.13, 1.03, 3.1], "O104": [8.43, 5.35, 0.61], "Au110": [8.85, 9.77, -0.33]}}, {"charge": "−1", "unpaired_electrons": 1, "carriers": "on or beside the defect", "lowest_of_the_charges_tried_at_fermi_levels": "above 3.17 eV and below 3.38 eV", "formation_energy_in_r2scan_ev": 11.41, "correction_included_in_hse06_ev": 0.02, "bonds_of_the_added_Au": "O at 2.03, O at 2.10, O at 2.15, O at 2.19 Å", "atoms_with_most_spin": [{"atom": "Au110", "spin": 0.5}, {"atom": "O77", "spin": 0.17, "from_the_added_atom_angstrom": 2.1, "bonds": "Al at 1.78, Al at 1.83, Au at 2.10 Å"}, {"atom": "O93", "spin": 0.14, "from_the_added_atom_angstrom": 2.0, "bonds": "Al at 1.72, Al at 1.79, Au at 2.03 Å"}, {"atom": "O66", "spin": 0.1, "from_the_added_atom_angstrom": 2.2, "bonds": "Al at 1.83, Al at 1.91, Al at 2.05, Au at 2.15 Å"}], "unpaired_electrons_tried_in_either_method": [1], "starts": {"HSE06": 1, "r²SCAN": 20}, "largest_force_ev_per_angstrom": 0.03, "relaxed_positions_of_atoms_that_moved_over_0.15_angstrom": {"Al1": [-0.55, 1.07, 1.54], "Al13": [2.49, 0.6, 10.52], "Al35": [0.69, 8.85, 1.0], "Al36": [9.03, 2.07, 8.9], "Al39": [5.8, 0.49, 9.42], "O60": [0.74, -0.09, 1.95], "O65": [6.5, 9.96, 0.7], "O70": [10.86, 7.69, 10.04], "O74": [10.47, 3.11, 9.2], "O77": [9.6, 8.78, 1.34], "O90": [8.79, 1.05, 2.66], "O92": [9.55, 5.59, 8.55], "O93": [9.57, 1.04, -0.18], "Au110": [8.87, 9.68, -0.41]}}, {"charge": "−2", "unpaired_electrons": 0, "carriers": "on or beside the defect", "lowest_of_the_charges_tried_at_fermi_levels": "above 3.38 eV", "formation_energy_in_r2scan_ev": 14.02, "correction_included_in_hse06_ev": 0.37, "bonds_of_the_added_Au": "O at 1.93, O at 1.98 Å", "other_minima": [{"uncorrected_energy_over_this_in_hse06_ev": 0.23, "unpaired_electrons": 0}], "unpaired_electrons_tried_in_either_method": [0, 2], "starts": {"HSE06": 2, "r²SCAN": 16}, "largest_force_ev_per_angstrom": 0.008, "relaxed_positions_of_atoms_that_moved_over_0.15_angstrom": {"Al1": [0.27, 1.69, 0.78], "Al4": [8.93, 7.0, 0.65], "Al13": [2.6, 0.3, 10.58], "Al15": [2.07, 7.56, 3.1], "Al16": [2.44, 0.12, 2.8], "Al17": [2.51, 3.01, 2.6], "Al20": [0.54, 5.8, 8.08], "Al23": [7.67, 0.62, 4.36], "Al27": [3.44, 0.84, 8.14], "Al32": [5.48, 0.59, 1.57], "Al35": [0.54, 9.3, 0.7], "Al36": [9.09, 1.78, 9.04], "Al37": [0.89, 8.49, 8.69], "Al39": [5.98, 0.43, 9.41], "O54": [4.82, 5.51, 5.42], "O55": [3.74, 0.23, 1.64], "O57": [7.73, 7.41, 9.76], "O58": [6.84, 5.94, 7.77], "O60": [1.25, 0.19, 1.47], "O65": [6.63, 9.94, 0.68], "O66": [7.68, 0.6, 8.79], "O70": [10.93, 7.24, 9.5], "O73": [3.65, 6.67, 2.79], "O76": [1.9, 2.48, 1.04], "O77": [9.62, 8.62, 0.49], "O78": [8.04, 2.41, 4.67], "O84": [1.5, 7.92, 1.53], "O90": [8.72, 0.99, 2.99], "O93": [10.02, 0.66, -0.22], "O96": [1.45, 7.32, 7.53], "O100": [2.3, 1.57, 9.29], "O108": [1.77, 9.37, 9.94], "Au110": [9.09, 9.9, 1.91]}}]}